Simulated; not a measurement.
{"formula": "Y2AuIn", "space_group": "Amm2", "property": "electric field gradients and quadrupole couplings", "method": {"name": "r²SCAN", "program": "dft", "known_error": "These runs use's own PAW data, which differ from the ground state's."}, "notes": ["The gradients are for atoms at rest. Vzz is the tensor's principal value of largest size. A coupling is the size of eQVzz/h, for the isotope's tabulated quadrupole moment Q (Stone, IAEA, INDC(NDS)-0833, 2021). A site's number counts its element's sites in the structure's order.", "Spin–orbit coupling is left out, which can move the gradients at and beside Au and In. In our tests it moved some heavy elements' by next to nothing, and Bi's in Bi₂Se₃ by over half."], "caution": "Some of these results are doubtful; see the notes after them.", "structure": {"cell": {"a": 4.616, "b": 3.901, "c": 11.44}, "sites": [["Y", "2a", 0, 0, 0], ["Y", "2b", 0.5, 0, 0.2897], ["Au", "2a", 0, 0, 0.7325], ["In", "2b", 0.5, 0, 0.568]], "relaxed_in": "r²SCAN", "starting_structure": "a calculated one from the Alexandria database"}, "values": {"sites": {"Y1": {"Vzz_1e21_V_per_m2": 1.43, "asymmetry": 0.31}, "Y2": {"Vzz_1e21_V_per_m2": -1.13, "asymmetry": 0.56}, "Au": {"Vzz_1e21_V_per_m2": 24.6, "asymmetry": 0.2, "Vzz_axis": "along b", "isotope": "197Au", "quadrupole_coupling_size_MHz": 325, "highest_NQR_line_MHz": 164}, "In": {"Vzz_1e21_V_per_m2": 9.91, "asymmetry": 0.31, "isotope": "115In", "quadrupole_coupling_size_MHz": 185, "highest_NQR_line_MHz": 30.6}}}, "ground_state": {"method": "r²SCAN", "program": "dft", "energy_above_hull_meV_per_atom": 45, "magnetic_order": "none"}, "notes_on_the_results": {"notes": ["By Löwdin's projections in the DFT code, Au's d orbitals hold 9.56 electrons, and dxy + dx²−y² − (dxz + dyz)/2 − dz² is −0.04, with z along the axis of Vzz. These counts move charge from anions to cations, so they compare only between sites with like neighbours, and to about 0.03 electron. A positive imbalance makes Vzz more positive, but uneven p orbitals, which aren't counted, often outweigh it.", "The gradient at Au is less sure than the known error says. Those of linear gold(I) were 11 to 38% too small, and those of square-planar gold(III) up to 1.9 mm/s off, most of all where the measured one is near zero.", "At Y1, Y2 and In, a coarser mesh of k-points may change the gradient by up to a quarter, or by 0.04 × 10²¹ V/m² where it is small.", "The remaining notes are on the crystal's structure and ground state.", "Another structure of this formula, one from Alexandria in space group P4/mmm, lies 17 meV per atom below the crystal."]}, "run_times": {"this_property": ["r²SCAN single point with electric field gradients (4 atoms, 9,600 k-points): 3.0 min on 4 vCPUs (Intel Xeon).", "r²SCAN single point with electric field gradients on a coarser k-mesh as a check (4 atoms, 3,900 k-points): 43 s on 4 vCPUs (Intel Xeon).", "r²SCAN single point (4 atoms, 1,920 k-points): 48 s on 4 vCPUs (AMD EPYC).", "Together these used 18 vCPU-minutes."]}}